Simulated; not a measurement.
{"step": "Ir(acac)(CO)2* → Ir(CH3C(O)CC(CH3)O)(CO)2* + H*", "covered_by": "CO*, 14 in the cell, or 7.7 a nm²", "abbreviations": {"acac": "acetylacetonate, C5H7O2"}, "face": "Ir(211)", "about": "Part of a network of reactions for the thermal atomic layer deposition of Ir on itself. The slab was cut from the crystal at rev-vdW-DF2's lattice (a = 3.859 Å), and is 8.5 Å thick, with its lowest 50% of atoms held. It has (111) terraces three atoms wide, between (100) steps. In rev-vdW-DF2's tests of this slab with Cl, CO and an adatom, a finer k-mesh than the energies' moved an energy of adsorption by up to 0.008 eV (0.4%), a wider cell (where the site was the same) by 0.009 eV (0.5%), and more held layers by 0.02 eV (1.2%), where the percentages are of those energies' mean size.", "method": "Plane-wave PAW DFT in our DFT code. rev-vdW-DF2 made the structures and vibrations, from starts that learned potentials proposed, and r²SCAN+rVV10, optB88-vdW and RPBE are single points on those structures. optB88-vdW is close kin to rev-vdW-DF2, so their agreement shows little. RPBE has no dispersion, so it binds large fragments too weakly, to the slab and to each other. A star marks what is adsorbed. Energies are electronic, with no zero-point energy unless they say so. PET-MAD ran with D3 dispersion. The slab is Ir120, with its lowest 60 atoms held, in a cell of 1.82 nm² by 27.5 Å, with a dipole correction. Its k-mesh is 2×2 shifted for structures and 2×2 shifted for energies, which are extrapolated from a Gaussian smearing of 0.2 eV. Each energy had a search for lower electronic states. rev-vdW-DF2's also tested for a magnet, and the other methods have spin only where it found one. In a bond or a structure the slab's atoms are marked (s) and the layer's (l), and z is from the slab's highest atom under the layer alone. Atoms count as bonded within 1.22 times the sum of their covalent radii plus 0.1 Å, and hollows of different stacking aren't told apart. Wavenumbers are with the slab held still, so by the reduced mass the stretch of a bond to one of its atoms is too low, by up to about half where that atom is much the lighter. The layer is held still too, so the stretch of a heavy atom's bond to one of its light atoms can be several times too low. The layer's copies are spectators, and whatever the equation names is added to them. Every structure has that same count, which stay whole on the slab but are arranged anew, and its energy is taken against the layer alone, as its own search arranged it, which needn't be the lowest way. What is added can squeeze the spectators into the rest of a small cell, which can cost more than on a wide face at this coverage. Only a metal atom that is added, bare or in a complex, may bond to spectators, and not if one of its ligands is their like. Any other bond to one counts as another species, and so as another step. Whether such a layer would form, or last at a process's temperature, isn't tested here. Each reactant and product is at its lowest found, in a cell of its own with the whole layer. But Ir(acac)(CO)2* was sought by landing the free molecule, so a lower form may lie behind a barrier. A path may pass through such a form, and the values still count from the given one.", "the_layer_alone_in_rev-vdW-DF2": {"copies_by_their_bonds": {"C to 1 Ir": 14}}, "search": "The learned potential PET-MAD began 18 scans and 40 guesses with the bonds half made, tried tops in 96 further arrangements of the spectators, and refined the lowest. Another search began from a low pose of Ir(acac)(CO)2* that DFT had relaxed, and DFT also tried pulling that apart. DFT tried only the lowest few paths, and a lower one may exist. Moves between sites, of the spectators too, are taken to be faster than the step.", "known_errors": ["Against 15 barriers of small molecules on Ru, Rh, Ir and NiAl, derived from measurements (three are those of functionals that match molecular beams, one of them RPBE), the mean absolute error was 0.41 eV (46% of the mean size) in rev-vdW-DF2, 0.50 (55%) in r²SCAN+rVV10, 0.35 (39%) in optB88-vdW and 0.16 (18%) in RPBE. On average rev-vdW-DF2 put the 7 from the gas 0.56 eV (77%) too low, the 5 splittings on the surface 0.29 eV (31%) too low and the 3 recombinations 0.28 eV (22%) too high. In rev-vdW-DF2, 29 differences between them of over 0.2 eV (0.87 on average) were 58% off, and 86% had the right sign. So rev-vdW-DF2 missed our pass mark (0.2 eV and 25%, with differences under 50% off and 85% right in sign). RPBE met it. Trends between faces are barely tested. No measured case had a halogen, a precursor or a large ligand, or was on Mo or a silicide.", "In all 26 whole reactions that were checked against tabulated enthalpies (of metal halides, carbonyls and RuO₄), all four methods put the way from the gaseous precursor to the film too far uphill, by a mean 1.6 to 1.9 eV a molecule (47% to 57% of the mean size). Their spread doesn't show this error, and how it's shared among the steps is unknown.", "That check is of clean faces. Among spectators only two values were checked, water's binding among O on Ru and CO's barrier to burning among O on Rh (with 0.44 of a layer, against the measured 0.5), and the mean absolute error was 0.18 eV (20% of the mean size) in rev-vdW-DF2, 0.33 (37%) in r²SCAN+rVV10, 0.18 (21%) in optB88-vdW and 0.27 (30%) in RPBE. These are too few for a pass.", "A lower arrangement may exist. A fragment that is no step's reactant has seldom had such a start.", "Of 161 random states and tops on covered faces, a search twice as long from another seed found one lower by over 0.1 eV for 29 (18%), by 1.12 eV at most, and only a higher one for 25. It found one for 1 of the 2 that had none.", "In 14 random cases with no spin in the narrower cells, VASP's r²SCAN+rVV10 gave the saddles' heights over their two ends within 0.008 eV of this program's on average (1.0% of their mean size), and 0.04 eV at worst."], "outcome": "The top is a saddle that was converged on DFT's forces, with a negative curvature along its mode. DFT relaxations from its two sides gave the structures before and after it. Those could stop at 0.05 eV/Å, so either may be a shelf and no true minimum.", "top_above_the_reactants_eV": {"covered": {"rev-vdW-DF2": 0.74, "r²SCAN+rVV10": 0.77, "optB88-vdW": 0.76, "RPBE": 0.67, "range": "0.10 eV, 14% of their mean size (0.03 eV without RPBE)"}, "clean": {"rev-vdW-DF2": 1.04, "r²SCAN+rVV10": 1.1, "optB88-vdW": 1.12, "RPBE": 0.93}}, "top_above_the_free_molecule_eV": {"covered": {"rev-vdW-DF2": -1.28, "r²SCAN+rVV10": -1.98, "optB88-vdW": -1.19, "RPBE": 2.58, "range": "4.56 eV, 259% of their mean size (0.79 eV without RPBE)", "signs": "differ, but only by RPBE's"}, "clean": {"rev-vdW-DF2": -3.32, "r²SCAN+rVV10": -3.99, "optB88-vdW": -3.12, "RPBE": -1.04}}, "rise_of_the_top_from_the_clean_face_eV": {"rev-vdW-DF2": 2.03, "r²SCAN+rVV10": 2.01, "optB88-vdW": 1.93, "RPBE": 3.62, "range": "1.69 eV, 70% of their mean size (0.10 eV without RPBE)", "signs": "agree"}, "entrance": "PET-MAD pressed the molecule through the layer onto the slab and lifted it off in several ways, and DFT relaxed only the highest point of the lowest one or two, with the height of its centre held and springs that keep its bonds from stretching far, which can raise it. A point whose layer then moved by over 0.8 Å is passed over, so the easiest way in may be lower. It lay 4.4 Å from the slab, and at -0.39 eV against the free molecule in rev-vdW-DF2. So no clear barrier over the gas was seen, but the potential may hide one further in. The layer moved by up to 0.3 Å in that relaxation, so a point further in may lie higher.", "rates": {"about": "By transition-state theory, at kT/h over the highest in free energy of the top and the two sides, with no tunnelling, diffusion or count of equivalent paths. Where two fragments meet, a constant is per site, and is to be multiplied by both coverages. The adsorbate's atoms vibrate harmonically on a rigid slab, with imaginary modes and those under 50 cm⁻¹ raised to that, which understates the entropy of what is loosely bound. They leave out the layer's own vibrations and the entropy of its arrangements. The products apart have no energy here, so no rise to them is counted.", "°C": [200, 300, 400], "forward": {"rev-vdW-DF2_zero_point_change_to_the_top_eV": -0.17, "rev-vdW-DF2_prefactor_over_the_top_at_300_°C_per_s": "3.6e+12", "log10_rate_constant_per_s": {"rev-vdW-DF2": [6.4, 7.6, 8.4], "r²SCAN+rVV10": [6.2, 7.4, 8.2], "optB88-vdW": [6.3, 7.4, 8.3], "RPBE": [7.1, 8.2, 8.9], "range": [0.9, 0.8, 0.7], "range_without_RPBE": [0.2, 0.2, 0.2]}}, "from_the_gas": {"about": "Of an ideal gas that is trapped at every collision, and then either leaves or takes this step, on 15 sites a nm². It assumes a free way to where the path begins, which may be a ready hole in the layer, so the real chance may be orders of magnitude lower.", "collisions_per_site_and_s_at_10_Pa": [4300.0, 3900.0, 3600.0], "log10_chance_per_collision_if_the_way_in_is_free": {"rev-vdW-DF2": [0.0, 0.0, 0.0], "r²SCAN+rVV10": [0.0, 0.0, 0.0], "optB88-vdW": [0.0, 0.0, 0.0], "RPBE": [-33.2, -28.5, -25.2], "range": [33.2, 28.5, 25.2], "range_without_RPBE": [0.0, 0.0, 0.0]}}}, "in_rev-vdW-DF2": {"apart": {"Ir(acac)(CO)2*": "Ir to 5 Ir; O to 1 Ir; C to 1 Ir (×2)"}, "along_the_path": {"before": {"eV_against_the_top_on_the_structures_mesh": -0.29, "parting_C8–H9_Å": 1.16, "bonded": "Ir to 5 Ir; C to 1 Ir (×3)"}, "top": {"eV_against_the_top_on_the_structures_mesh": 0.0, "parting_C8–H9_Å": 1.59, "bonded": "Ir to 5 Ir; C to 2 Ir; H to 1 Ir; C to 1 Ir (×2)"}, "after": {"eV_against_the_top_on_the_structures_mesh": -0.21, "parting_C8–H9_Å": 2.23, "bonded": "Ir to 5 Ir; C to 2 Ir; H to 1 Ir; C to 1 Ir (×2)"}}, "at_the_top": {"bonds_to_the_slab_Å": {"Ir1–Ir(s)": [2.63, 2.66, 2.67, 2.67, 2.69], "C8–Ir(s)": [2.07, 2.24], "H9–Ir(s)": [1.64], "C16–Ir(s)": [2.05], "C18–Ir(s)": [2.03]}, "own_bonds_Å": {"C2–C6": 1.49, "Ir1–O7": 2.14, "C6–O7": 1.25, "C6–C8": 1.51, "C8–C10": 1.54, "C10–C11": 1.49, "C10–O15": 1.22, "Ir1–C16": 2.03, "C16–O17": 1.17, "Ir1–C18": 2.05, "C18–O19": 1.18}, "bader_charge_e": -0.17, "bader_charges_e": {"Ir1": 0.43, "C2": 0.01, "C6": 0.87, "O7": -1.05, "C8": -0.24, "C10": 0.96, "C11": 0.0, "O15": -1.07, "C16": 0.83, "O17": -1.02, "C18": 0.83, "O19": -1.06}, "work_function_eV": {"the_layer_alone": 6.36, "with_it": 6.09}, "wavenumbers_cm-1": "727i 78 87 93 115 123 124 136 141 154 157 170 202 206 219 235 242 252 297 316 353 375 383 407 416 438 490 504 542 575 634 651 787 863 954 971 997 1012 1153 1188 1334 1338 1396 1404 1406 1420 1537 1654 1825 1839 1984 2922 2956 2990 3035 3071 3085", "to_the_nearest_spectators_Å": ["H4–O(l) 2.32", "H13–O(l) 2.42", "C18–C(l) 2.82"], "structure_Å": "Ir1 0.00 0.00 0.70; C2 0.03 -3.25 3.67; H3 -0.62 -2.87 4.48; H4 -0.16 -4.33 3.55; H5 1.07 -3.08 3.96; C6 -0.32 -2.47 2.45; O7 0.41 -1.49 2.17; C8 -1.57 -2.78 1.68; H9 -1.71 -4.37 1.62; C10 -2.73 -2.60 2.68; C11 -3.85 -3.57 2.78; H12 -4.63 -3.19 3.45; H13 -3.46 -4.52 3.18; H14 -4.29 -3.80 1.79; O15 -2.61 -1.65 3.43; C16 -1.45 0.87 1.83; O17 -1.67 1.12 2.95; C18 1.86 0.51 1.38; O19 2.38 0.59 2.43; Ir(s) -0.22 1.47 -1.52; Ir(s) 0.33 -1.22 -1.61; Ir(s) 2.25 0.59 -0.62; Ir(s) -2.39 1.02 0.01; Ir(s) -1.90 -1.70 -0.06; Ir(s) -1.35 -4.28 0.02; O(l) -0.41 -6.55 2.96; O(l) -4.49 -6.41 2.08; C(l) 1.08 3.21 1.11"}}, "notes": ["In RPBE the reactant lies above the free molecule at this structure, so barriers and rates from that state mean little there."], "doubts": ["Some of these results are doubtful; see the notes after them."], "notes_on_the_results": {"doubts": ["In rev-vdW-DF2 1 of 4 starts of Ir(acac)(CO)2* didn't stay as they were. The lowest of those became Ir(acac)(CO)* + CO*, 0.38 eV above the given state, which may be short-lived.", "On PET-MAD 8 of 56 starts of Ir(acac)(CO)2* broke up, so it may split where it reaches the slab, as most of those starts put it in a ready hole in the layer. Its state is only the lowest that stayed whole."]}, "run_times": ["a search for a fragment's layers with the learned potential PET-MAD (196 atoms): 5,091 s on 16 vCPUs (AMD EPYC).", "anneals by molecular dynamics, and relaxations with a learned potential, and not DFT (148 atoms): 40 s on one shared H100.", "relaxations with a learned potential, and not DFT (148 atoms): 1 s on one shared H100.", "rev-vdW-DF2 relaxation of a slab in our DFT code, 4 runs (148 atoms): 504 to 1,521 s each on 16 vCPUs (AMD EPYC, Intel Xeon).", "rev-vdW-DF2 single point on a slab in our DFT code, with a search for lower electronic states, 4 runs (148 to 167 atoms): 121 to 756 s each on 16 vCPUs (AMD EPYC, Intel Xeon).", "a search for a fragment's poses with the learned potential PET-MAD (139 atoms): 2,344 s on 16 vCPUs (Intel Xeon).", "a search for a step's saddles with the learned potential PET-MAD, 3 runs (139 to 167 atoms): 2,922 to 4,399 s each on 16 vCPUs (Intel Xeon).", "a search for a fragment's poses among spectators with the learned potential PET-MAD (167 atoms): 3,300 s on 16 vCPUs (Intel Xeon).", "rev-vdW-DF2 search for a saddle and its ends in our DFT code, with the learned potential PET-MAD choosing the steps, 3 runs (167 atoms): 1,969 to 4,058 s each on 16 vCPUs (Intel Xeon).", "r²SCAN+rVV10 single point on a slab in our DFT code, with a search for lower electronic states, 2 runs (148 to 167 atoms): 389 to 468 s each on 16 vCPUs (AMD EPYC, Intel Xeon).", "optB88-vdW single point on a slab in our DFT code, with a search for lower electronic states, 2 runs (148 to 167 atoms): 105 to 166 s each on 16 vCPUs (AMD EPYC, Intel Xeon).", "RPBE single point on a slab in our DFT code, with a search for lower electronic states, 2 runs (148 to 167 atoms): 102 to 278 s each on 16 vCPUs (Intel Xeon).", "rev-vdW-DF2 force constants of an adsorbate by finite differences in our DFT code, 4 runs (167 atoms): 2,140 to 3,705 s each on 16 vCPUs (Intel Xeon)."]}